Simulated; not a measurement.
{"formula": "Ba2Au4AlSn3", "space_group": "P-4m2", "property": "relaxed structure and formation energy", "method": {"name": "r²SCAN", "program": "our DFT code", "known_error": "On alloys and other crystals with few anions or none in our tests, it missed measured formation enthalpies by 0.05 eV per atom and volumes by 1.5% on average. Its competing phases and elements may have used any of our builds. Put on one zero, their energies agreed within 0.13 meV per atom in nine of ten, but about one magnetic run in fifty ended in another state."}, "notes": ["A learned potential took the relaxation's first steps, and DFT finished it. No distortion of lower symmetry was looked for, except any that an order of spins or orbitals brings, so the crystal may be unstable against one.", "The values with spin–orbit coupling rest on a further run, with no atom moved. All the others leave it out. In our tests on six compounds, our DFT code and VASP differed by 0.01 eV per atom on average in the coupling's effect on the formation energy.", "The hull is built from a list of measured and predicted phases of these elements, in the same method. Most of those were relaxed by a learned potential and then loosely by DFT, which in a few left the potential's cell as it was.", "In our tests the cohesive energies of 22 transition metals missed by 0.4 eV per atom on average, and a compound carries its elements' errors in proportion.", "The states at the Fermi level are averaged over about 0.1 eV.", "A label such as Au1 counts that element's sites, in the structure's order.", "The formation energy is relative to bcc Ba, fcc Au, fcc Al and grey Sn.", "Our list of phases has no other structure of this formula, so none was compared.", "r²SCAN puts grey tin, the reference for Sn, about 0.1 eV per atom too far below white tin, the metal (against the real difference in Mehl et al., arXiv:2010.07168). So a metal's formation energy can be about 0.1 eV too high for each Sn atom, as our fit to measured intermetallics also finds, with a wide scatter. That changes its energy above the hull only where elemental Sn is a competing phase."], "structure": {"cell": {"a": 4.77, "c": 11.146}, "sites": [["Ba", "2g", 0, 0.5, 0.246], ["Au", "1a", 0, 0, 0], ["Au", "1b", 0.5, 0.5, 0], ["Au", "2g", 0, 0.5, 0.6195], ["Al", "1c", 0.5, 0.5, 0.5], ["Sn", "1d", 0, 0, 0.5], ["Sn", "2g", 0, 0.5, 0.87]], "relaxed_in": "r²SCAN", "before_relaxation": {"source": "a calculated one from the Alexandria database", "space_group": "P-4m2", "cell": {"a": 4.817, "c": 11.245}, "sites": [["Ba", "2g", 0, 0.5, 0.2451], ["Au", "1a", 0, 0, 0], ["Au", "1b", 0.5, 0.5, 0], ["Au", "2g", 0, 0.5, 0.6201], ["Al", "1c", 0.5, 0.5, 0.5], ["Sn", "1d", 0, 0, 0.5], ["Sn", "2g", 0, 0.5, 0.8701]]}}, "values": {"formation_energy_eV_per_atom": -0.637, "energy_above_hull_meV_per_atom": 33, "cohesive_energy_eV_per_atom": 3.75, "band_gap_eV": 0.0, "states_at_fermi_level_per_eV_per_atom": 0.41, "unenhanced_sommerfeld_coefficient_mJ_per_K2_per_mol_of_atoms": 0.97, "density_g_per_cm3": 9.47, "volume_Å3_per_atom": 25.36, "magnetic_order": "none", "formation_energy_with_spin_orbit_eV_per_atom": -0.65, "band_gap_with_spin_orbit_eV": 0.0, "states_at_fermi_level_with_spin_orbit_per_eV_per_atom": 0.42, "dimensions_of_bonding": 3, "is_polar": false, "nearest_neighbours_Å": {"Au–Al": 2.73, "Au–Sn": 2.73, "Ba–Sn": 3.61}, "neighbours": {"Ba": "6 Sn (4 at 3.61 and 2 at 3.70 Å), 8 Au (4 at 3.63 and 4 at 3.69 Å) and 2 Al at 3.70 Å [1 more Sn at 4.19 Å]", "Au1 and Au2": "4 Sn at 2.79 Å, 4 Au at 3.37 Å and 4 Ba at 3.63 Å", "Au3": "2 Al at 2.73 Å, 3 Sn (2 at 2.73 and 1 at 2.79 Å) and 4 Ba at 3.69 Å", "Al": "4 Au at 2.73 Å, 4 Sn at 3.37 Å and 4 Ba at 3.70 Å", "Sn1": "4 Au at 2.73 Å, 4 Al at 3.37 Å and 4 Ba at 3.70 Å", "Sn2": "5 Au at 2.79 Å and 4 Ba at 3.61 Å [1 more Ba at 4.19 Å]"}, "lowest_mixture_of_other_formulas": [{"formula": "BaAu2Sn2", "space_group": "P4/nmm", "share_of_atoms": 0.5, "formation_energy_eV_per_atom": -0.641}, {"formula": "BaAu3Al2", "space_group": "Pnma", "share_of_atoms": 0.3, "formation_energy_eV_per_atom": -0.714, "structure_is_by_analogy": true}, {"formula": "BaAuSn2", "space_group": "Cmcm", "share_of_atoms": 0.2, "formation_energy_eV_per_atom": -0.675, "structure_is_by_analogy": true}], "energy_above_that_mixture_meV_per_atom": 33}, "notes_on_the_results": {"notes": ["No lower state came from starting with parallel spins."]}, "run_times": {"relaxation_and_ground_state": ["The learned potential PET-MAD, first guess at the structure, which DFT may not use (10 atoms): 9 s on 4 vCPUs (AMD EPYC).", "Our DFT code, r²SCAN single point, 5 runs (10 atoms): from 12 s (128 k-points, light settings) to 29 s (128 k-points, spin-polarised, light settings) on 4 vCPUs (AMD EPYC), summing to 1.7 min.", "Our DFT code, r²SCAN relaxation (10 atoms, 144 k-points, 4 steps): 26 s on 4 vCPUs (AMD EPYC).", "Our DFT code, r²SCAN relaxation (10 atoms, 384 k-points, 4 steps): 19 s on 16 vCPUs (AMD EPYC).", "Our DFT code, r²SCAN single point with band energies (10 atoms, 192 k-points, bands at 101 k-points): 16 s on 16 vCPUs (AMD EPYC).", "Our DFT code, r²SCAN single point with density of states (10 atoms, 72 k-points, 576-point k-mesh for the density of states): 24 s on 4 vCPUs (AMD EPYC).", "Our DFT code, r²SCAN+SOC single point with density of states (10 atoms, 72 k-points, 576-point k-mesh for the density of states): 29 s on 16 vCPUs (AMD EPYC).", "Together these used 28 vCPU-minutes."]}}